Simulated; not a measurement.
{"formula": "Sr3As4", "space_group": "Fdd2", "property": "point defect", "of": {"defect": "Sn on As's site", "site": ["As", "16b", 0.0859, 0.4978, 0.001]}, "method": {"name": "r²SCAN+rVV10 supercell at one k-point, searched from several starting structures in PBEsol, corrected for its size, and set against HSE06's band edges", "program": "VASP 6.6.1, with our DFT code for the band edges and the permittivity, and pydefect 0.10.1 for the correction", "known_error": "Twenty-four acceptors' levels were 0.26 eV from measured ones on average, and mostly too deep, and localised holes were up to 0.8 eV too deep; formation energies were 0.5 eV off for Schottky and Frenkel pairs, nearly all in halides, and a like calculation of neutral oxygen vacancies was 0.8 eV off."}, "notes": ["Charges from +1 to −1 were calculated, in a supercell of 56 atoms whose images lie 12.0 Å apart. There, at one mean-value k-point, away from Γ, VASP relaxed twelve defect structures with PBEsol, and then, with r²SCAN+rVV10, the best at each charge that the defect held. A relaxation stops, often at its first step in the second functional, once it is predicted to gain under 4 meV more in the first or 8 meV in the second, and that gain is counted. One that runs out of steps may have up to 50 meV left. The size correction (after Kumagai and Oba) uses a static permittivity of 13.5 to 18.7 by axis. Of two sites it is on the one that is lowest at a charge of −1, by 0.54 eV in PBEsol. Its other charges were started only there, and on another site its levels may differ."], "caution": "Some of these results are doubtful; see the notes after them.", "structure": {"cell": {"a": 14.845, "b": 17.854, "c": 5.975}, "sites": [["Sr", "8a", 0, 0, 0], ["Sr", "16b", 0.002, 0.1672, 0.4745], ["As", "16b", 0.0859, 0.3299, 0.4811], ["As", "16b", 0.0859, 0.4978, 0.001]], "relaxed_in": "r²SCAN+rVV10", "starting_structure": "a measured one from the Crystallography Open Database"}, "values": {"host_band_gap_eV": 1.14, "stable_charges": [1, 0, -1], "transition_levels": [{"charges": "+1/0", "above_valence_band_eV": null, "below_conduction_band_eV": null}, {"charges": "0/-1", "above_valence_band_eV": 0.61, "below_conduction_band_eV": 0.54, "kind": "hole localised at the defect"}], "formation_energy_with_fermi_level_at_valence_band_top_eV": {"+1": 1.24, "0": 1.31, "-1": 1.91}, "formation_energy_with_fermi_level_in_mid_gap_eV": 1.31, "growth_for_these_energies": {"favours_the_defect": "most", "chemical_potentials_from_elements_at_0_K_eV": {"Sn": -0.48, "As": -0.36}, "in_equilibrium_with": ["solid SrAs from the Materials Project", "solid Sr₅Sn₂As₆ from the Materials Project"]}, "unpaired_electrons": {"+1": 0, "0": 1, "-1": 0}}, "ground_state": {"method": "r²SCAN+rVV10", "program": "our DFT code", "energy_above_hull_meV_per_atom": 0, "magnetic_order": "none"}, "notes_on_the_results": {"notes": ["Aligned by the mean electrostatic potential, HSE06's valence-band top lies 0.17 eV below r²SCAN+rVV10's, and its conduction-band bottom 0.16 eV above r²SCAN+rVV10's, whose gap is 0.81 eV with the supercell's settings. Unless it is said below, a deep level stays put while those edges move, so its depth changes by that edge's shift.", "The level (+1/0) isn't settled, since if the localised hole comes out too deep, it comes out too near the valence band. The crossing (+1/−1) doesn't depend on that, and lies 0.34 eV above the valence-band top. At the level (0/−1) the hole is localised on a single Sn (one with 2 As neighbours). Its energy is taken from the orbital that it empties, in the distorted cell with that orbital filled, since r²SCAN would spread it out, and moves with the valence-band top from r²SCAN to HSE06. In our tests holes that spread this far over their neighbours came out 0.2 to 0.3 eV too deep in a cell of the usual size.", "At a charge of −1, it has 2 As at 2.71 Å and 4 Sr at 3.19 to 3.28 Å, where As had 2 As at 2.47 to 2.55 Å and 4 Sr at 3.19 to 3.25 Å. At a charge of +1, it has 2 As at 2.58 to 2.67 Å, where As had 2 As at 2.47 to 2.55 Å, and lies 0.3 Å off the site. At a charge of 0 the defect has the localised hole. 40% of its orbital is on one Sn, with 19% in all on two As, up to 4.5 Å away. The Sn's 2 bonds to As, of 2.71 Å, change by between −0.09 and +0.03 Å.", "The following capture's numbers are only for information, and aren't settled, since the carrier is loosely trapped, and in GaN such a one's emission came out 0.8 eV too low. At a charge of 0 the defect can capture an electron from the conduction-band bottom, which frees 0.54 eV. The atoms then move, by 2.1 amu^½ Å in mass-weighted distance, and give 0.19 eV to phonons, so the emission peaks at 0.35 eV. Of that relaxation, 0.06 eV is the correction for the cell's size, mostly for the ions' polarisation beyond it. The motion and its forces are only those within the cell. By the forces that set off that motion, the phonons' mean energy is 19 meV, and so the Huang–Rhys factor is 9.6. That makes the band 0.14 eV wide at half its height in the cold, and 0.24 eV at 300 K. The two states' parabolas cross 0.16 eV up, which is the classical barrier to capture without light. Any error in HSE06's gap passes into these energies.", "These numbers aren't settled, and are only for information. Counted from the valence-band top, the runs put the level (+1/0) at 0.06 eV.", "The charge 0 is stable by only 0.27 eV, which is within this method's error, so it may not be stable at all. Only the nearest neighbours are listed, so longer bonds may be left out.", "The remaining notes are on the crystal's structure and ground state.", "At its size, the gap in r²SCAN+rVV10 is typically 20 to 40% too narrow, by our tests, and can be under half the real one."]}, "run_times": {"this_property": ["Our DFT code, r²SCAN single point, 2 runs (14 atoms): 14 s (24 k-points) and 41 s (160 k-points) on 4 vCPUs (AMD EPYC).", "Our DFT code, r²SCAN single point with band energies (14 atoms, 81 k-points, bands at 89 k-points): 86 s on 16 vCPUs (Intel Xeon).", "Our DFT code, r²SCAN single point with band energies, 2 runs (14 atoms): 36 s (75 k-points, bands at 4 k-points) and 38 s (81 k-points, bands at 18 k-points) on 4 vCPUs (AMD EPYC).", "Our DFT code, HSE06 single point with band energies (14 atoms, 45 k-points, bands at 3 k-points): 6.7 min on 16 vCPUs (Intel Xeon).", "Our DFT code, r²SCAN DFPT Γ-point phonons, permittivity and Born charges with their ground state (14 atoms, 81 k-points, further k-points of its own for the field's response): 3.0 min on 16 vCPUs (AMD EPYC).", "pydefect, finite-size charge corrections, 28 runs: 2 to 3 s each on 4 vCPUs, summing to 59 s.", "Its runs, timed or not, include those on the perfect crystal, and any on an element, but not those behind its hull of competing phases."]}}